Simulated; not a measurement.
{"material": "amorphous Al₈₂Hf₁₈ oxynitride with 36% N", "family": "amorphous high-κ oxides", "design": {"base": "Al", "second": "Hf", "second_percent": 18, "third": null, "third_percent": 0, "fourth": null, "fourth_percent": 0, "nitrogen": 36}, "nominal_atomic_percent": {"Al": 34.93, "Hf": 7.67, "N": 20.66, "O": 36.74}, "method": "One cell of this glass, which learned potentials quenched from the melt and DFT then relaxed. One cell's values scatter about the glass's. Springs kept the hot anions from pairing. So fast a quench leaves more disorder than a real glass has, and the composition may really crystallise or unmix. VASP then calculated the cells in r²SCAN+rVV10 at one k-point, without spin. A cell counts as relaxed if no force is over 0.15 eV/Å. A learned potential proposes how the ions follow a strain or a field, and directions in which it slides are pinned. That can leave one cell's modulus a fifth too high. The moduli are Voigt's averages, an upper bound. Neighbours are counted within 1.32 times the cation's usual distance to its three nearest anions, and their means are over the cations. The mean bond length averages each kind of bond's median. The formation energy is from the elements' crystals and molecules, whose runs had their own cutoff and k-meshes, with no correction. The electrons' responses are plain r²SCAN's. The spectrum is of independent electrons on a finer mesh, with the empty bands raised by HSE06's shift. Tauc's line is fitted where α is 30,000 to 200,000 per cm, and no gap is given where it ends well below the cells' lowest transitions. The index is at 633 nm, from ε∞ in a finite field, with that spectrum's dispersion.", "check_against_measurements": {"summary": "Against measurements on dense films and bulk glasses of oxides and oxynitrides, this method's mean error, and its root-mean-square error in a change, were: density 1% low and 5% (45 cases); Young's modulus 18% low and 21% (29 cases); index 1% high and 3% (34 cases); dielectric constant κ 3% low and 37% (76 cases); Tauc gap 13% low and 23% (31 cases, and 1 with no value). Over amorphous materials of all sorts, they were 1% high and 2% for 50 bond lengths, and 1% high and 13% for 53 coordination numbers. No formation energy or thermal conductivity was compared.", "properties": {"density": {"bar": "met", "least_change_taken_as_resolved": "12%"}, "Young's modulus": {"bar": "missed, with an error in a change of 21% (23% among films), against a bar of 11% and 64% for predicting no change", "least_change_taken_as_resolved": "26%"}, "refractive index": {"bar": "missed, with an error in a change of 4.1% among films, against a bar of 3.5% and 19% for predicting no change", "least_change_taken_as_resolved": "7%"}, "dielectric constant κ": {"bar": "missed, with an error in a change of 37% (45% among films), against a bar of 15% and 90% for predicting no change", "least_change_taken_as_resolved": "57%"}, "Tauc gap": {"bar": "missed, with an error in a change of 23%, against a bar of 9% and 39% for predicting no change", "least_change_taken_as_resolved": "26%"}, "mean bond length": {"bar": "missed, with an error in a change of 2.7% among films, against a bar of 2% and 22% for predicting no change", "least_change_taken_as_resolved": "4%"}, "mean coordination number": {"bar": "missed, with an error in a change of 13% (15% among films), against a bar of 10% and 69% for predicting no change", "least_change_taken_as_resolved": "17%"}}}, "atoms_in_the_cell": {"Al": 35, "Hf": 8, "N": 21, "O": 37}, "density_g_per_cm3": 4.68, "youngs_modulus_gpa": 186.31, "mean_coordination": 4.488, "mean_bond_length_angstrom": 1.9, "formation_energy_ev_per_atom": -2.579, "static_dielectric_constant": 10.717, "refractive_index": 1.941, "tauc_gap_ev": 4.706, "bulk_modulus_gpa": 141.693, "shear_modulus_gpa": 72.729, "electronic_dielectric_constant": 3.659, "hse06_gap_between_levels_at_gamma_ev": 4.36, "failures": [], "structure_from_the_learned_potential": {"cubic_cell_side_angstrom": 10.503, "positions_angstrom": {"Al": [[4.323, 5.545, 1.348], [9.228, 2.55, 4.727], [5.528, 6.41, 7.793], [1.745, 9.157, 8.12], [4.969, 0.802, 6.827], [10.078, 6.223, 10.048], [9.33, 6.531, 7.271], [9.728, 8.099, 2.134], [5.855, 10.011, 3.982], [8.184, 4.557, 9.048], [3.574, 2.713, 1.748], [6.63, 2.598, 0.794], [7.075, 7.717, 5.757], [8.841, 1.373, 10.484], [0.737, 0.998, 8.996], [6.421, 3.565, 3.389], [4.792, 7.948, 3.084], [4.175, 8.813, 6.062], [1.78, 8.086, 0.589], [3.58, 10.318, 1.596], [6.192, 10.09, 0.842], [7.099, 7.09, 2.898], [3.668, 1.149, 9.459], [8.443, 0.558, 2.735], [7.248, 2.051, 8.404], [2.416, 2.442, 6.967], [0.417, 4.022, 7.112], [7.849, 0.263, 5.904], [6.834, 4.493, 6.061], [1.738, 3.698, 9.768], [0.4, 0.205, 6.005], [3.208, 1.199, 4.472], [8.773, 4.741, 1.793], [5.063, 9.063, 9.231], [3.164, 6.595, 9.617]], "Hf": [[3.748, 4.668, 5.277], [0.802, 0.605, 2.023], [4.58, 3.773, 8.87], [6.753, 6.826, 0.037], [1.536, 7.735, 4.89], [8.853, 9.294, 8.344], [9.658, 5.661, 4.521], [1.46, 5.609, 2.261]], "N": [[4.572, 10.405, 10.442], [8.48, 5.527, 0.185], [4.536, 0.034, 5.189], [7.481, 0.882, 1.189], [3.149, 2.658, 10.434], [6.431, 8.214, 4.132], [0.098, 1.176, 0.214], [0.189, 7.107, 3.392], [8.005, 9.086, 6.559], [2.797, 1.299, 2.655], [9.539, 7.496, 8.801], [5.063, 4.803, 7.027], [0.192, 10.119, 7.756], [5.119, 9.653, 2.36], [1.025, 2.69, 8.271], [3.991, 2.013, 7.788], [2.863, 6.65, 0.984], [4.806, 7.252, 9.257], [8.013, 6.078, 5.955], [1.939, 9.558, 1.488], [5.592, 6.687, 1.941]], "O": [[5.895, 2.314, 9.616], [7.571, 3.517, 2.028], [6.684, 1.196, 6.893], [1.839, 1.266, 5.74], [10.108, 3.865, 5.517], [9.38, 1.164, 5.833], [2.526, 8.458, 6.697], [8.281, 0.693, 8.941], [6.761, 8.912, 9.993], [3.574, 8.033, 4.384], [9.689, 1.736, 3.228], [3.232, 4.384, 2.213], [2.872, 4.959, 9.026], [5.644, 4.781, 4.402], [0.208, 6.616, 6.097], [0.749, 4.884, 0.159], [9.799, 4.976, 8.165], [7.058, 5.99, 8.633], [7.508, 3.619, 7.601], [3.83, 2.778, 4.949], [5.339, 2.69, 2.149], [5.344, 4.811, 0.052], [0.759, 9.538, 4.784], [10.275, 4.505, 2.735], [0.183, 7.349, 0.833], [7.371, 0.413, 4.161], [8.184, 2.965, 9.973], [4.738, 9.745, 7.658], [8.033, 7.863, 1.622], [2.112, 4.155, 6.473], [9.668, 9.824, 2.412], [5.438, 7.557, 6.477], [2.299, 5.744, 4.206], [1.96, 7.886, 9.321], [2.306, 0.127, 8.969], [8.125, 5.727, 3.187], [7.562, 3.238, 4.774]]}}, "structure_relaxed_by_dft": {"cubic_cell_side_angstrom": 10.495, "positions_angstrom": {"Al": [[4.323, 5.531, 1.358], [9.227, 2.552, 4.723], [5.528, 6.412, 7.785], [1.746, 9.154, 8.119], [4.96, 0.807, 6.821], [10.074, 6.201, 10.038], [9.325, 6.536, 7.27], [9.721, 8.087, 2.132], [5.849, 9.997, 3.979], [8.171, 4.556, 9.039], [3.561, 2.718, 1.751], [6.613, 2.604, 0.79], [7.079, 7.711, 5.742], [8.832, 1.377, 10.48], [0.726, 1.003, 8.979], [6.417, 3.554, 3.385], [4.791, 7.938, 3.076], [4.174, 8.805, 6.059], [1.786, 8.07, 0.59], [3.568, 10.311, 1.602], [6.181, 10.085, 0.845], [7.101, 7.082, 2.889], [3.662, 1.152, 9.455], [8.427, 0.559, 2.735], [7.246, 2.051, 8.399], [2.433, 2.463, 6.936], [0.424, 4.036, 7.109], [7.845, 0.277, 5.904], [6.821, 4.495, 6.053], [1.743, 3.695, 9.753], [0.404, 0.203, 5.99], [3.196, 1.191, 4.473], [8.765, 4.731, 1.793], [5.058, 9.058, 9.224], [3.164, 6.589, 9.604]], "Hf": [[3.729, 4.675, 5.246], [0.792, 0.585, 2.041], [4.597, 3.779, 8.863], [6.76, 6.818, 0.042], [1.538, 7.736, 4.884], [8.839, 9.285, 8.341], [9.659, 5.654, 4.522], [1.441, 5.619, 2.239]], "N": [[4.558, 10.391, 10.441], [8.474, 5.514, 0.179], [4.528, 0.029, 5.184], [7.472, 0.885, 1.186], [3.151, 2.667, 10.426], [6.437, 8.209, 4.118], [0.098, 1.152, 0.217], [0.175, 7.108, 3.395], [8.01, 9.079, 6.548], [2.787, 1.297, 2.654], [9.537, 7.5, 8.808], [5.048, 4.809, 7.007], [0.19, 10.107, 7.74], [5.11, 9.648, 2.359], [1.03, 2.692, 8.255], [3.991, 2.023, 7.787], [2.871, 6.635, 0.976], [4.811, 7.243, 9.257], [8.015, 6.08, 5.951], [1.936, 9.522, 1.528], [5.591, 6.688, 1.929]], "O": [[5.882, 2.293, 9.611], [7.558, 3.514, 2.025], [6.678, 1.195, 6.893], [1.835, 1.269, 5.74], [10.111, 3.857, 5.515], [9.378, 1.164, 5.824], [2.521, 8.46, 6.691], [8.303, 0.705, 8.922], [6.755, 8.913, 9.98], [3.589, 8.006, 4.391], [9.677, 1.735, 3.22], [3.227, 4.386, 2.239], [2.879, 4.956, 9.015], [5.634, 4.764, 4.4], [0.21, 6.617, 6.098], [0.749, 4.868, 0.156], [9.785, 4.977, 8.157], [7.05, 5.981, 8.626], [7.49, 3.618, 7.596], [3.801, 2.767, 4.977], [5.327, 2.682, 2.156], [5.36, 4.782, 0.078], [0.775, 9.557, 4.74], [10.272, 4.495, 2.728], [0.201, 7.305, 0.852], [7.36, 0.41, 4.162], [8.167, 2.961, 9.962], [4.73, 9.742, 7.653], [8.031, 7.844, 1.6], [2.114, 4.179, 6.467], [9.641, 9.809, 2.4], [5.448, 7.566, 6.478], [2.265, 5.755, 4.198], [1.962, 7.88, 9.315], [2.295, 0.133, 8.971], [8.119, 5.716, 3.189], [7.563, 3.235, 4.771]]}}, "run_times": ["melt and quench on the learned potential PET-MAD-S 1.6 (with VASP's single points, to correct its pressure), 6 runs (96 to 101 atoms): 5,353 to 6,834 s each on 4 vCPUs (AMD EPYC).", "r²SCAN+rVV10 relaxation in VASP, 6 runs (96 to 101 atoms): 257 to 430 s each on 16 vCPUs (AMD EPYC, Intel Xeon).", "r²SCAN response to a field in VASP, 4 runs (96 to 101 atoms): 538 to 1,057 s each on 16 vCPUs (AMD EPYC).", "r²SCAN+rVV10 force constants in VASP, 4 runs (96 to 101 atoms): 401 to 855 s each on 16 vCPUs (AMD EPYC, Intel Xeon).", "r²SCAN+rVV10 elastic constants in VASP, 6 runs (96 to 101 atoms): 590 to 1,355 s each on 16 vCPUs (AMD EPYC, Intel Xeon).", "HSE06 levels in VASP, 4 runs (96 to 101 atoms): 133 to 238 s each on 16 vCPUs (AMD EPYC).", "r²SCAN optical spectrum in VASP, 4 runs (96 to 101 atoms): 342 to 1,215 s each on 16 vCPUs (AMD EPYC)."]}